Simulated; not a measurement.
{"film": "amorphous In–Ga–Zn oxide (In:Ga:Zn = 2:2:1)", "defect": "one F in place of an O", "series": "F atoms in place of O in amorphous In–Ga–Zn oxide (In:Ga:Zn = 2:2:1), from site to site", "method": "Plane-wave PAW DFT in our DFT code, at the one k-point (¼, ¼, ¼) and at the film's own fixed lattice. r²SCAN found the structures, with the middle of a smooth cutoff at 330 eV in the searches and then at 540 eV. HSE06, DD-PBE0 and HISS are single points at those structures, at 510 eV. DD-PBE0 has 1/ε∞ = 0.278 of exact exchange, by the film's calculated ε∞, and HISS is a double range-separated hybrid. An even number of electrons was relaxed without spin, and then tested for a lower magnetic state in r²SCAN, but not in the hybrids. \"HSE06, relaxed\" is no single point, but has each structure converged again in HSE06. At each charge DFT relaxed starting structures about the site. Where a first round of those gave a form of the wanted sort, with an even number of electrons, a learned potential proposed more. The lowest form of that sort was taken, which needn't be the lowest in the cell. Where hops were searched, it then settled, step by step, into any lower minimum that it reaches with its charge kept, either over less than 0.2 eV or, if that minimum is no hop away, by a way no higher than its lowest hop. The film wasn't annealed about it. At +1 it's the ion F⁻ at the chosen O's site, or within 2.5 Å of it. At −1, r²SCAN searched for a form that traps two further electrons on metals, of which one lies within 4.2 Å of that site or of the ion. Where there is none, or the level (+1/−1) lies over the conduction edge, it's a shallow donor as far as this search shows, and any such trap is at most metastable. Its starts had the ion at or beside its site, so that form and level are for an ion that has had no time to diffuse away. Parting into a neutral vacancy and a distant ion is often lower, and is estimated apart, where both were calculated. That adds the vacancy's formation energy to that of the added ion that is its cell's lowest in r²SCAN, with no interaction or barrier. Charge 0 wasn't searched, since all three traps of one electron that we tested gave it to the band in a larger cell. A formation energy has the Fermi level at the same method's conduction edge, counts F from ½F₂ and O from ½O₂ at rest, and has Kumagai and Oba's correction for a charge's images. A level (q/q′) is the Fermi level at which those charges' lowest forms tie. Unless they say otherwise, levels are counted from the same method's conduction edge in the perfect cell, with its atoms at rest, so a positive one is in the band. The valence edge is that cell's highest filled level, and a level under it means that the holes would rather be in the band. Two charges' forms may lie at different places, and what is calculated from both then includes the energy of that move. The edges are from a 2×2×2 mesh through Γ. Electrons that spread over more than a quarter of the atoms are the band's, and give no value. Atoms' charges and spins, lengths and harmonic wavenumbers are r²SCAN's, the last with all but the defect's own atoms held. A free energy adds the ideal gases, those atoms' modes and an O₂'s spin states, less the chosen O's three modes for each O of the film that those atoms include or replace, and no other change in the film's vibrations or edges. To see whether the glass itself had relaxed, each of r²SCAN's forms was undone and relaxed, which can miss a gain. A form one hop away wasn't, and may include one. It's the end of a hop that was recorded, and others may end lower. In, Ga and Zn count as bonded to O, F or N within 2.65, 2.35 and 2.5 Å, and to Cl within 0.35 more. Two anions are bonded within 2.1 Å, or 2.3 with Cl. A metal's count of O leaves out an added O₂. Its bond to O is broken or made if it passes that length by 0.15 Å on both sides. Coordinates are in Å from the middle of the defect's anions, or from the O that has most of a lone hole, as are a form's distances to the chosen site and to other forms. The film's change leaves out any atom that is added or taken out, with its bonds.", "film's_making": "The film is modelled by 8 cubic, periodic and stoichiometric cells of 168 atoms, with no surface and no hydrogen of their own. A learned potential cooled each from a melt, at 10 K/ps from 1,900 to 700 K, at no pressure. r²SCAN relaxed the cells to zero pressure, though a cube keeps a shear stress of about 1 GPa, and aged them: it put a vacancy (neutral, and +2) or a proton at each O, or a hydride beside each metal atom, relaxed, undid that and relaxed again, and kept any form that was over 0.04 eV lower with no O–O or metal–metal bond. A wider search can still find lower ones. A sputtered or ALD film isn't made so, and its structure may differ.", "known_errors": "At 30 sites of ten such defects in three compositions, r²SCAN's search was repeated with up to twice the starts and other random shakes. Of their 55 forms, 51 kept their energy within 0.05 eV. The other four differed by 0.3 to 0.5 eV (20 to 35% of r²SCAN's mean gap), two each way, so a search can miss a lower form. The two that fell were among the five traps beside F or Cl, so the level (+1/−1) may well be too high, there by 0.15 eV. In cells four times as large, relaxed again in r²SCAN at the lower cutoff and with no new search, 55 formation energies moved by 0.13 eV, and 39 levels by 0.12 (root mean squares; both about 9% of that gap). Those of charged added O, of two holes and of two trapped electrons moved by up to 0.5. At the same structures, 16 r²SCAN levels differed in VASP by 0.04 eV, and 47 formation energies by 0.08 (root mean squares; 3 and 6% of that gap). From each method's conduction edge, 27 two-electron levels of added O, and of N, F or Cl in an O's place, lay on average 0.60 eV higher in r²SCAN than in the RPA with G₀W₀'s edge, and 0.42 higher in HSE06 (20 and 14% of G₀W₀'s gap). DD-PBE0's and HISS's differed from the RPA's by 2 and 4% of it (root mean squares).", "lab_check": "No energy or level of this defect in an amorphous film was compared with a measurement, so those and their trends with composition are unchecked. In crystals, the enthalpies of making ZnF₂ and GaF₃ from their metals' oxides and F₂, with O₂ given off, were compared with measured ones, at 298 K and with r²SCAN's harmonic modes. HSE06's were 2.5% off (0.05 eV for each F; a root mean square), within our bar of 0.2 eV, r²SCAN's and DD-PBE0's 3%, and HISS's 6%. In crystalline In₂O₃ and ZnO, r²SCAN's search found no form that traps further electrons. That agrees with measured films of In₂O₃ and (Mg,Zn)O, in which F is a shallow donor, though most of their F gives no carrier. HSE06's gap of amorphous InGaZnO₄ is 21% under measured ones, and DD-PBE0's and HISS's are 8 to 9% over.", "cell": {"atoms": "In28 Ga28 Zn14 O98", "side_Å": 12.92, "film's_density_g/cm³": 5.88}, "site": "cell 1, site 137 (InGa2), an O that was chosen at random, apart from its cell's others, though its defect then led to a lower form of the cell", "that_O_in_the_perfect_film": {"its_metals_(and_how_many_O_each_has)": "Ga at 1.87 Å (4 O), Ga at 1.93 Å (5 O), In at 2.15 Å (5 O)", "Bader_charge_e": -1.3, "electron's_potential_energy_over_the_mean_at_O_eV": -0.32, "atoms_within_3.5_Å_of_it_xyz": "O 0.00 0.00 0.00; Ga 0.07 0.95 -1.61; Ga -1.91 0.11 0.21; In 1.33 0.16 1.69; O -1.67 1.56 -1.22; O -1.90 -1.38 1.61; O 0.88 -1.82 2.20; O 2.49 1.57 0.60; Ga -0.57 -2.67 1.51; O 1.33 2.33 -1.73; O -2.89 -0.72 -1.22; O 0.36 0.16 -3.24; O -2.63 1.13 1.59; O -0.31 -3.35 -0.19; O -0.02 0.79 3.29"}, "cell's_gap_eV": {"r²SCAN": 1.28, "HSE06": 2.37, "DD-PBE0": 3.34, "HISS": 3.31, "HSE06, relaxed": 2.42}, "calculated_static_permittivity_in_the_correction": 12.5, "charges": [{"charge": "+1", "starting_structures": "26", "it_is": "a fluoride ion", "its_anions": [{"atom": "F", "its_metals_(and_how_many_O_each_has)": "Ga at 1.97 Å (4 O), Ga at 2.14 Å (4 O)", "Bader_charge_e": -0.8}], "from_the_chosen_site_Å": 1.53, "film's_change": {"furthest_move": "O by 1.62 Å", "move_over_0.5_Å": "8 O, 2 Zn and 3 In", "bonds_broken": "3 In–O, 2 Ga–O and 4 Zn–O", "bonds_made": "5 In–O, 2 Ga–O and 4 Zn–O"}, "atoms_within_3.5_Å_xyz": "F 0.00 0.00 0.00; Ga 1.04 1.63 -0.37; Ga -1.47 1.00 1.19; O -0.57 2.43 0.37; O -2.62 0.33 -0.21; O -0.90 -0.17 2.52; O 2.28 1.27 0.99; Ga -2.30 -1.53 -0.58; O 1.16 1.28 -2.23; O 0.57 -2.74 1.05; Ga 0.13 -1.70 2.48; O -1.72 -1.84 -2.26; O -2.30 -2.44 0.98", "its_own_atoms'_wavenumbers_cm⁻¹": [355, 275, 209], "of_which_the_images'_correction_in_r²SCAN_eV": 0.05, "to_add_for_a_free_energy_eV": {"against": "1 bar of F₂ and 0.2 bar of O₂"}}, {"charge": "−1", "starting_structures": "42, of which 28 shared their charge with a band, or had no bond to hold it", "it_is": "a fluoride ion, with two electrons trapped near it", "its_anions": [{"atom": "F", "its_metals_(and_how_many_O_each_has)": "Ga at 1.84 Å (3 O), In at 2.53 Å (4 O)", "Bader_charge_e": -0.8}], "trapped_electrons": {"of_the_highest_filled_level": "Ga with 3 O has 23% (and gains 0.72 e), In with 4 O has 16% (and gains 0.40 e)", "closest_of_those_metals": "Ga–In at 2.61 Å, against 3.56 in the perfect film"}, "from_the_chosen_site_Å": 1.34, "film's_change": {"furthest_move": "Ga by 1.77 Å", "move_over_0.5_Å": "1 Ga and 1 O", "bonds_broken": "1 In–O and 2 Ga–O", "bonds_made": "2 Ga–O"}, "atoms_within_3.5_Å_xyz": "F 0.00 0.00 0.00; Ga -0.83 1.36 -0.92; In 0.24 0.62 2.44; O -0.64 0.68 -2.60; Zn 2.12 1.82 -0.40; O 1.54 2.09 1.39; O 0.39 2.78 -0.99; O 2.55 0.50 -1.72; O -2.31 2.12 -0.10; Ga -1.95 1.85 1.74; O -1.28 -2.93 0.69; O -0.05 -1.42 2.96; O 2.35 -2.30 -0.08; Zn 1.19 0.28 -3.08; In 0.59 -3.33 -0.05", "its_own_atoms'_wavenumbers_cm⁻¹": [454, 216, 139], "trapped_electrons'_Kohn–Sham_level_from_the_conduction_edge_eV": {"r²SCAN": -0.16, "HSE06": -0.71, "DD-PBE0": -1.56, "HISS": -1.2, "HSE06, relaxed": -0.83}, "formation_energy_eV": {"r²SCAN": 1.09, "HSE06": 0.79, "DD-PBE0": 0.37, "HISS": 0.47}, "of_which_the_images'_correction_in_r²SCAN_eV": 0.13, "to_add_for_a_free_energy_eV": {"against": "1 bar of F₂ and 0.2 bar of O₂", "100 °C": -0.08}}], "between_the_charges'_forms_in_r²SCAN_Å": {"+1 and −1": 1.8}, "stablest_of_these_charges_at_the_conduction_edge,_before_any_hop": {"r²SCAN": "+1", "HSE06": "+1", "DD-PBE0": "+1", "HISS": "+1", "HSE06, relaxed": "+1"}, "those_methods_agree_on_it": true, "notes": ["Adding this defect and undoing it lowered the cell by 0.95 eV in r²SCAN, so the search began again from the lower cell, in which the chosen O may have moved, and all values are counted from that.", "At charge +1, this is the form into which it settled while its hops were searched, 0.23 eV under the first search's lowest in r²SCAN. ", "At charge +1, it settled outside the places or the bonding that were searched, and the values are for where it went.", "At charge −1, in r²SCAN, the highest filled level lies over the conduction edge or within 0.3 eV of it, so in a larger cell the band may take its electrons.", "At charge −1, the film doesn't go back once the defect is undone, but in r²SCAN stays 0.46 eV over where it began.", "In r²SCAN, HSE06, DD-PBE0, HISS and relaxed HSE06 it's a shallow donor here, unless the ion can leave its site behind, and this form at −1 is at most metastable."], "note_on_the_runs": "A run of rough relaxations has up to four, with the time of all and the steps of the longest.", "run_times": ["rough r²SCAN relaxations of a search, in our DFT code, 66 runs (168 atoms): 90 to 2,043 s each on 4 vCPUs (AMD EPYC, Intel Xeon).", "relaxations with a learned potential, and not DFT, 2 runs (168 atoms): 6 to 8 s each on one shared H100.", "r²SCAN relaxation and single point, in our DFT code, 6 runs (168 atoms): 170 to 418 s each on 8 vCPUs (AMD EPYC, Intel Xeon).", "single points in HSE06, DD-PBE0, HISS, with the search for lower states, in our DFT code, 5 runs (168 atoms): 39 to 52 s each on one H100.", "HSE06 relaxation and single point, in our DFT code, 5 runs (168 atoms): 21 to 33 s each on one H100.", "r²SCAN force constants by finite differences, in our DFT code, 6 runs (168 atoms): 180 to 415 s each on 8 vCPUs (AMD EPYC, Intel Xeon).", "the molecule F₂ in each method, with its modes, in our DFT code (2 atoms): 147 s on 8 vCPUs (AMD EPYC).", "the molecule O₂ in each method, in our DFT code (2 atoms): 53 s on one H100.", "rough r²SCAN relaxations of a search, in our DFT code (168 atoms): 8 s on one H200.", "single points in r²SCAN, HSE06, DD-PBE0, HISS, with the search for lower states, in our DFT code (168 atoms): 121 s on one H100.", "single points in HSE06, with the search for lower states, in our DFT code (168 atoms): 37 s on one H100.", "r²SCAN relaxation and single point, in our DFT code (168 atoms): 14 s on one H100."]}